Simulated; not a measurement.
{"material": "PtSi on GaAs(001)", "family": "semiconductors under one contact", "design": {"semiconductor": "GaAs", "face": "(001)", "contact": "PtSi"}, "name": "PtSi on GaAs(001)", "semiconductor": "GaAs", "semiconductor_face": "(001)", "contact": "PtSi", "contact_structure": "MnP type", "contact_space_group": "Pnma", "spin": "none, so any magnetic order is left out", "terminating_element": null, "segregated_element": null, "method": "Periodic cells of alternating semiconductor and contact, each with two interfaces and its own orientation of the contact, which takes the strain. The learned potential PET-MAD chose each cell's endings and arrangement. Our DFT code then relaxed all but the semiconductor's middle in r²SCAN (PAW, 480 eV). A barrier joins r²SCAN's Fermi level to the bulk's HSE06 band edges through the electrostatic potential in that middle, with spin–orbit coupling in the valence edge. It and the interface energy are means of the cell's two interfaces. The interface energy is against the bulk semiconductor and the strained contact, whose strain energy is the learned potential's, at the chemical potentials given, and against the pure element for any added atoms. A relaxation has settled once its forces are under 0.12 eV/Å and the next step promises under 0.03 eV, or once they are under 0.35 eV/Å and two steps have gained under 0.03 eV.", "check_against_measurements": {"summary": "The calculated electron barriers were compared with 84 published values, for cleanly laid metals and a few silicides on 16 semiconductors, and their difference between two semiconductors under one contact was 0.42 eV off (root mean square), or 0.38 eV without two partly finished cases. Diamond, SiC, GaN and ZnO were then set aside, as their barriers had been 0.6 to 1.2 eV off in separate checks of changing the contact, and on the other eleven it was 0.30 eV off, against 0.58 eV for predicting none, with barriers that were 0.16 eV too low on average, and nearly 0.4 eV on ZnS, ZnTe and CdTe. The difference between two contacts on one III–V crystal was worse than predicting none, and so was that between two nitrides or other such compounds on Si or Ge. On Ge, counting a later comparison, six of the seven contacts that were calculated under 0.35 eV measure 0.49 to 0.60. The ordered alloys, InAs, GaSb, AlSb, AlP, BP, BAs, BeTe, CdSe, the polar faces of CdS, compound contacts on any of these but Si and Ge, hole barriers, interface energies and the effect of changing the face are unchecked.", "properties": {"electron barrier": {"bar": "missed, with an error in a change of 0.42 eV, against a bar of 0.40 and 1.50 for predicting no change, once two partly finished cases are counted", "least_change_taken_as_resolved": "0.45 eV"}}, "failed": {"a barrier's change between two contacts on one III–V crystal": "an error in a change of 0.22 eV, against a bar of 0.40 and 0.17 for predicting no change", "a barrier's change between two nitrides or other such compounds on Si or Ge": "an error in a change of 0.36 eV, against a bar of 0.40 and 0.26 for predicting no change"}}, "notes": ["arsenic's chemical potential is against its layers as r²SCAN relaxed them, which lie much further apart than in grey arsenic", "every interface is clean and at 0 K; the search lets the outer 3 to 4 Å of each crystal mix, which for a reactive metal can take up most or all of the contact, as that may be only 11 Å thick", "the search is short and can miss the lowest arrangement, and the barriers have no image lowering or band bending", "the k-mesh is shifted to leave out the zone's centre, so states at a band's very edge aren't sampled; a negative barrier means that the Fermi level lies in the band, and its size is rough", "VASP supplied the band edges' small steps from the k-mesh to the true extrema, and the spin–orbit shift"], "electron_barrier_eV": 0.71, "hole_barrier_eV": 0.52, "hse06_band_gap_eV": 1.23, "interface_energy_J_per_m2": 0.71, "values_are": "means over the cells", "cells_without_a_result": 0, "barrier_standard_error_eV": 0.07, "barrier_standard_error_is": "from the 0.14 eV by which such a contact's cells usually scatter", "chemical_potentials_against_the_elements_eV": {"Ga": -0.45, "As": -0.45, "Pt": -0.69, "Si": -0.69}, "cells": [{"contact_face": "(100)", "contact_strains_percent": [4.6, -4.6], "area_angstrom2": 64.3, "formula": "As28Ga34Pt31Si24", "electron_barrier_eV": 0.73, "hole_barrier_eV": 0.49, "interface_energy_J_per_m2": 0.79, "rough_electron_barriers_at_the_semiconductors_upper_and_lower_faces_from_the_field_in_its_middle_eV": [0.57, 0.89], "depth_of_the_deepest_atom_whose_bonding_differs_from_the_bulks_angstrom": 4.1, "k_mesh": [6, 2, 1], "largest_force_eV_per_angstrom": 0.106, "relaxation_settled": true, "thickest_mixed_layer_angstrom": 1.1, "contact_atoms": 55, "contact_atoms_over_3.6_angstrom_from_the_semiconductors": 32, "structure_from_the_learned_potential": {"lattice_angstrom": [[4.01, 4.01, 0.0], [-8.019, 8.019, 0.0], [-4.253, 1.135, 34.881]], "species": ["Pt", "Pt", "Pt", "Pt", "Pt", "Pt", "Si", "Si", "Si", "Si", "Si", "Si", "Pt", "Pt", "Pt", "Pt", "Pt", "Pt", "Ga", "Ga", "Ga", "Ga", "Ga", "As", "As", "As", "As", "Ga", "Ga", "Ga", "Ga", "As", "As", "As", "As", "Ga", "Ga", "Ga", "Ga", "As", "As", "As", "As", "Ga", "Ga", "Ga", "Ga", "As", "As", "As", "As", "Ga", "Ga", "Ga", "Ga", "As", "As", "As", "As", "Ga", "Ga", "Ga", "Ga", "As", "As", "As", "As", "Ga", "Ga", "Ga", "Ga", "As", "As", "As", "As", "Pt", "Ga", "Ga", "Ga", "Ga", "Ga", "Pt", "Pt", "Pt", "Pt", "Pt", "Pt", "Si", "Si", "Si", "Si", "Si", "Si", "Pt", "Pt", "Pt", "Pt", "Pt", "Pt", "Si", "Si", "Si", "Si", "Si", "Si", "Pt", "Pt", "Pt", "Pt", "Pt", "Pt", "Si", "Si", "Si", "Si", "Si", "Si"], "cartesian_positions_angstrom": [[-0.497, 2.402, -14.668], [-5.836, 7.739, -14.674], [-3.187, 5.066, -14.545], [2.338, 2.615, -14.646], [-2.993, 7.95, -14.555], [-0.358, 5.326, -14.455], [1.83, 4.931, -13.591], [-3.529, 10.276, -13.61], [-0.859, 7.63, -13.381], [1.144, 1.784, -12.633], [-4.249, 7.205, -12.559], [-1.633, 4.519, -12.484], [-1.082, 2.268, -11.91], [-2.645, 8.795, -11.883], [2.78, 3.401, -11.908], [-6.492, 7.618, -11.87], [-3.839, 5.075, -11.686], [0.058, 6.036, -11.64], [0.607, 3.705, -10.713], [-4.857, 9.293, -10.691], [-1.985, 6.005, -10.114], [-5.509, 5.799, -9.879], [1.731, 6.214, -9.728], [-5.839, 7.976, -8.738], [1.866, 4.044, -8.553], [-1.968, 7.895, -8.47], [-2.013, 4.168, -8.386], [-7.981, 7.999, -7.29], [-3.989, 8.003, -7.097], [-0.006, 4.026, -7.001], [-4.008, 3.997, -7.017], [0.004, 1.944, -5.718], [0.003, 6.018, -5.606], [-4.025, 6.024, -5.646], [-3.997, 10.048, -5.737], [-6.015, 6.015, -4.253], [2.005, 2.005, -4.253], [2.005, 6.015, -4.253], [-2.005, 6.015, -4.253], [-6.015, 8.019, -2.835], [2.005, 4.01, -2.835], [-2.005, 4.01, -2.835], [-2.005, 8.019, -2.835], [-4.01, 4.01, -1.418], [-4.01, 8.019, -1.418], [4.01, 4.01, -1.418], [0.0, 4.01, -1.418], [-4.01, 6.015, 0.0], [-4.01, 10.024, 0.0], [0.0, 2.005, 0.0], [0.0, 6.015, 0.0], [2.005, 6.015, 1.418], [-2.005, 6.015, 1.418], [-6.015, 6.015, 1.418], [2.005, 2.005, 1.418], [-2.005, 4.01, 2.835], [-2.005, 8.019, 2.835], [-6.015, 8.019, 2.835], [2.005, 4.01, 2.835], [4.01, 4.01, 4.253], [0.0, 4.01, 4.253], [0.0, 8.019, 4.253], [-4.01, 8.019, 4.253], [-0.002, 2.022, 5.668], [-0.017, 6.016, 5.718], [-3.95, 6.009, 5.717], [-4.022, 10.009, 5.638], [-6.014, 6.09, 7.005], [-6.01, 10.015, 7.074], [2.01, 5.956, 7.088], [-1.976, 6.009, 7.203], [-6.268, 8.027, 8.464], [2.068, 3.959, 8.53], [-2.158, 8.325, 8.722], [-1.985, 3.617, 8.958], [-1.806, 6.019, 9.628], [-4.36, 8.354, 9.863], [0.226, 3.344, 10.004], [3.91, 3.993, 10.249], [0.539, 6.59, 10.664], [-1.84, 9.516, 10.845], [-4.177, 9.993, 11.781], [0.863, 1.779, 11.871], [-1.727, 4.493, 11.954], [-1.501, 7.289, 11.993], [1.174, 4.566, 12.013], [-4.364, 7.12, 12.027], [-1.306, 2.228, 12.677], [-6.616, 7.602, 12.661], [-3.892, 4.877, 12.735], [2.31, 2.806, 13.58], [-0.324, 5.469, 13.691], [-3.023, 8.167, 13.732], [-3.417, 10.332, 14.614], [-0.708, 7.617, 14.696], [1.974, 4.952, 14.682], [-1.825, 3.798, 14.709], [0.849, 1.13, 14.706], [-4.524, 6.47, 14.789], [-5.029, 8.733, 15.623], [0.34, 3.355, 15.595], [-2.364, 6.055, 15.64], [3.515, 4.182, 16.518], [0.828, 6.864, 16.515], [-1.872, 9.556, 16.558], [-4.128, 10.051, 17.459], [1.216, 4.706, 17.42], [-1.452, 7.395, 17.46], [1.041, 1.823, 17.538], [-1.654, 4.516, 17.496], [-4.317, 7.188, 17.59], [-6.483, 7.55, 18.513], [-1.122, 2.214, 18.431], [-3.799, 4.925, 18.482], [2.375, 2.683, 19.409], [-0.309, 5.39, 19.337], [-3.003, 8.07, 19.435]]}, "structure_relaxed_in_r2scan": {"lattice_angstrom": [[4.01, 4.01, 0.0], [-8.019, 8.019, 0.0], [-4.271, 1.119, 34.848]], "species": ["Pt", "Pt", "Pt", "Pt", "Pt", "Pt", "Si", "Si", "Si", "Si", "Si", "Si", "Pt", "Pt", "Pt", "Pt", "Pt", "Pt", "Ga", "Ga", "Ga", "Ga", "Ga", "As", "As", "As", "As", "Ga", "Ga", "Ga", "Ga", "As", "As", "As", "As", "Ga", "Ga", "Ga", "Ga", "As", "As", "As", "As", "Ga", "Ga", "Ga", "Ga", "As", "As", "As", "As", "Ga", "Ga", "Ga", "Ga", "As", "As", "As", "As", "Ga", "Ga", "Ga", "Ga", "As", "As", "As", "As", "Ga", "Ga", "Ga", "Ga", "As", "As", "As", "As", "Pt", "Ga", "Ga", "Ga", "Ga", "Ga", "Pt", "Pt", "Pt", "Pt", "Pt", "Pt", "Si", "Si", "Si", "Si", "Si", "Si", "Pt", "Pt", "Pt", "Pt", "Pt", "Pt", "Si", "Si", "Si", "Si", "Si", "Si", "Pt", "Pt", "Pt", "Pt", "Pt", "Pt", "Si", "Si", "Si", "Si", "Si", "Si"], "cartesian_positions_angstrom": [[-0.459, 2.397, -14.675], [-5.795, 7.716, -14.663], [-3.16, 5.066, -14.523], [2.406, 2.631, -14.68], [-2.941, 7.955, -14.536], [-0.322, 5.35, -14.441], [1.857, 4.948, -13.603], [-3.506, 10.271, -13.63], [-0.822, 7.62, -13.363], [1.112, 1.819, -12.725], [-4.26, 7.203, -12.594], [-1.632, 4.533, -12.493], [-1.088, 2.284, -11.914], [-2.69, 8.842, -11.891], [2.728, 3.387, -11.962], [-6.53, 7.675, -11.942], [-3.842, 5.106, -11.7], [0.03, 6.022, -11.599], [0.589, 3.677, -10.665], [-4.915, 9.3, -10.69], [-1.987, 5.977, -10.071], [-5.505, 5.811, -9.886], [1.752, 6.222, -9.722], [-5.848, 7.988, -8.723], [1.874, 4.076, -8.522], [-1.972, 7.898, -8.471], [-2.028, 4.163, -8.353], [-7.977, 7.992, -7.27], [-3.985, 7.995, -7.092], [-0.008, 4.014, -6.992], [-4.026, 3.995, -7.012], [0.004, 1.939, -5.704], [0.003, 6.014, -5.603], [-4.028, 6.02, -5.64], [-3.999, 10.04, -5.726], [-6.015, 6.015, -4.253], [2.005, 2.005, -4.253], [2.005, 6.015, -4.253], [-2.005, 6.015, -4.253], [-6.015, 8.019, -2.835], [2.005, 4.01, -2.835], [-2.005, 4.01, -2.835], [-2.005, 8.019, -2.835], [-4.01, 4.01, -1.418], [-4.01, 8.019, -1.418], [4.01, 4.01, -1.418], [0.0, 4.01, -1.418], [-4.01, 6.015, 0.0], [-4.01, 10.024, 0.0], [0.0, 2.005, 0.0], [0.0, 6.015, 0.0], [2.005, 6.015, 1.418], [-2.005, 6.015, 1.418], [-6.015, 6.015, 1.418], [2.005, 2.005, 1.418], [-2.005, 4.01, 2.835], [-2.005, 8.019, 2.835], [-6.015, 8.019, 2.835], [2.005, 4.01, 2.835], [4.01, 4.01, 4.253], [0.0, 4.01, 4.253], [0.0, 8.019, 4.253], [-4.01, 8.019, 4.253], [0.005, 2.027, 5.658], [-0.019, 6.012, 5.712], [-3.939, 6.008, 5.715], [-4.01, 10.013, 5.637], [-5.997, 6.073, 7.01], [-6.004, 10.046, 7.068], [2.014, 5.97, 7.072], [-1.966, 6.014, 7.231], [-6.256, 8.045, 8.415], [2.083, 3.989, 8.525], [-2.175, 8.281, 8.688], [-1.999, 3.615, 8.938], [-1.782, 5.971, 9.713], [-4.357, 8.333, 9.834], [0.218, 3.369, 9.997], [3.962, 4.01, 10.179], [0.546, 6.617, 10.671], [-1.822, 9.525, 10.802], [-4.169, 10.02, 11.717], [0.817, 1.784, 11.861], [-1.782, 4.524, 12.034], [-1.497, 7.316, 12.043], [1.144, 4.588, 12.058], [-4.387, 7.13, 12.021], [-1.322, 2.25, 12.7], [-6.634, 7.609, 12.625], [-3.941, 4.913, 12.791], [2.313, 2.785, 13.526], [-0.347, 5.476, 13.701], [-3.042, 8.157, 13.722], [-3.436, 10.326, 14.567], [-0.729, 7.593, 14.738], [1.967, 4.914, 14.689], [-1.776, 3.771, 14.741], [0.87, 1.114, 14.668], [-4.502, 6.458, 14.78], [-5.015, 8.725, 15.612], [0.377, 3.309, 15.614], [-2.367, 6.031, 15.664], [3.524, 4.168, 16.474], [0.829, 6.847, 16.493], [-1.892, 9.562, 16.495], [-4.128, 10.044, 17.441], [1.216, 4.71, 17.418], [-1.453, 7.416, 17.455], [1.032, 1.808, 17.515], [-1.692, 4.51, 17.472], [-4.339, 7.183, 17.56], [-6.496, 7.538, 18.5], [-1.117, 2.2, 18.413], [-3.815, 4.95, 18.495], [2.392, 2.648, 19.354], [-0.287, 5.392, 19.266], [-3.005, 8.068, 19.381]]}}, {"contact_face": "(001)", "contact_strains_percent": [4.6, 1.0], "area_angstrom2": 64.3, "formula": "As32Ga38Pt36Si30", "electron_barrier_eV": 0.75, "hole_barrier_eV": 0.48, "interface_energy_J_per_m2": 0.69, "k_mesh": [6, 2, 1], "largest_force_eV_per_angstrom": 0.091, "relaxation_settled": true, "thickest_mixed_layer_angstrom": 0.0, "contact_atoms": 66, "contact_atoms_over_3.6_angstrom_from_the_semiconductors": 42, "structure_from_the_learned_potential": {"lattice_angstrom": [[4.01, 4.01, 0.0], [-8.019, 8.019, 0.0], [-1.035, 4.338, 40.611]], "species": ["Pt", "Pt", "Pt", "Si", "Si", "Si", "Si", "Si", "Si", "Pt", "Pt", "Pt", "Pt", "Pt", "Pt", "Ga", "Ga", "Ga", "Ga", "Ga", "As", "As", "As", "As", "Ga", "Ga", "Ga", "Ga", "As", "As", "As", "As", "Ga", "Ga", "Ga", "Ga", "As", "As", "As", "As", "Ga", "Ga", "Ga", "Ga", "As", "As", "As", "As", "Ga", "Ga", "Ga", "Ga", "As", "As", "As", "As", "Ga", "Ga", "Ga", "Ga", "As", "As", "As", "As", "Ga", "Ga", "Ga", "Ga", "As", "As", "As", "As", "Ga", "Ga", "Ga", "Ga", "As", "As", "As", "As", "Ga", "Ga", "Ga", "Ga", "Ga", "Pt", "Pt", "Pt", "Pt", "Pt", "Pt", "Si", "Si", "Si", "Si", "Si", "Si", "Pt", "Pt", "Pt", "Pt", "Pt", "Pt", "Si", "Si", "Si", "Si", "Si", "Si", "Pt", "Pt", "Pt", "Pt", "Pt", "Pt", "Si", "Si", "Si", "Si", "Si", "Si", "Pt", "Pt", "Pt", "Pt", "Pt", "Pt", "Si", "Si", "Si", "Si", "Si", "Si", "Pt", "Pt", "Pt"], "cartesian_positions_angstrom": [[-3.44, 9.837, -14.339], [-0.722, 7.181, -14.23], [1.847, 4.575, -14.179], [-3.164, 7.067, -13.67], [-0.547, 4.382, -13.499], [-5.944, 9.63, -13.568], [-6.122, 6.926, -12.61], [-0.705, 1.533, -12.479], [-3.388, 4.241, -12.463], [-4.72, 11.108, -12.154], [-1.985, 8.533, -12.084], [0.471, 5.871, -11.802], [-3.924, 6.378, -11.487], [-1.213, 3.557, -11.309], [-6.65, 8.912, -11.34], [-4.166, 8.934, -10.938], [1.291, 3.449, -10.738], [-1.65, 6.26, -10.401], [-5.498, 5.796, -9.664], [1.605, 6.112, -9.546], [-6.102, 8.017, -8.787], [-1.975, 4.254, -8.54], [1.944, 4.017, -8.424], [-1.91, 7.819, -8.419], [-4.085, 8.039, -7.214], [-7.966, 8.014, -7.142], [-0.044, 3.996, -7.044], [-3.976, 4.013, -7.002], [-0.005, 1.977, -5.673], [0.014, 6.0, -5.63], [-4.02, 6.067, -5.687], [-4.01, 10.011, -5.722], [-6.015, 6.015, -4.253], [2.005, 2.005, -4.253], [2.005, 6.015, -4.253], [-2.005, 6.015, -4.253], [-6.015, 8.019, -2.835], [2.005, 4.01, -2.835], [-2.005, 4.01, -2.835], [-2.005, 8.019, -2.835], [-4.01, 4.01, -1.418], [-4.01, 8.019, -1.418], [4.01, 4.01, -1.418], [0.0, 4.01, -1.418], [-4.01, 6.015, 0.0], [-4.01, 10.024, 0.0], [0.0, 2.005, 0.0], [0.0, 6.015, 0.0], [2.005, 6.015, 1.418], [-2.005, 6.015, 1.418], [-6.015, 6.015, 1.418], [2.005, 2.005, 1.418], [-2.005, 4.01, 2.835], [-2.005, 8.019, 2.835], [-6.015, 8.019, 2.835], [2.005, 4.01, 2.835], [4.01, 4.01, 4.253], [0.0, 4.01, 4.253], [0.0, 8.019, 4.253], [-4.01, 8.019, 4.253], [-0.023, 2.009, 5.666], [0.001, 6.018, 5.688], [-3.982, 6.007, 5.662], [-4.021, 10.023, 5.675], [-1.982, 10.006, 7.046], [1.967, 2.018, 7.083], [-2.005, 2.027, 7.117], [-1.999, 6.008, 7.123], [-6.009, 7.995, 8.437], [-1.982, 8.032, 8.512], [1.944, 4.027, 8.527], [-2.0, 4.015, 8.591], [-4.011, 11.984, 9.824], [-4.014, 8.077, 9.864], [-0.012, 7.976, 9.999], [-0.018, 4.089, 10.065], [0.2, 1.902, 11.242], [-4.029, 6.097, 11.259], [-4.263, 9.998, 11.373], [-0.0, 6.105, 11.64], [-6.128, 6.439, 12.382], [2.232, 5.508, 12.504], [-6.269, 9.683, 13.231], [-3.462, 6.749, 13.574], [-0.93, 4.176, 13.788], [-0.904, 6.663, 14.176], [-3.569, 9.252, 14.141], [1.628, 3.932, 14.325], [-5.89, 7.57, 14.639], [-0.53, 1.991, 14.92], [-3.107, 4.738, 14.99], [-4.258, 11.417, 15.309], [-1.554, 8.736, 15.313], [1.076, 6.128, 15.447], [-4.392, 8.585, 16.331], [-1.623, 5.956, 16.405], [0.941, 3.173, 16.505], [-4.599, 6.194, 17.006], [-7.21, 8.762, 17.078], [-1.838, 3.453, 17.167], [-2.263, 7.885, 17.648], [-4.927, 10.496, 17.673], [0.425, 5.18, 17.724], [-3.842, 4.124, 18.314], [-6.503, 6.725, 18.325], [-1.127, 1.385, 18.36], [-3.777, 6.834, 19.28], [-6.435, 9.478, 19.337], [-1.081, 4.158, 19.39], [-0.856, 6.602, 19.939], [-3.522, 9.237, 19.939], [1.83, 3.891, 19.949], [-3.188, 4.924, 20.594], [-5.837, 7.547, 20.604], [-0.495, 2.217, 20.639], [-1.598, 8.652, 21.23], [-4.263, 11.295, 21.223], [1.067, 5.976, 21.214], [-1.657, 5.931, 22.216], [-4.309, 8.583, 22.222], [1.045, 3.239, 22.239], [-4.565, 6.162, 22.842], [-7.236, 8.811, 22.825], [-1.944, 3.507, 22.836], [-2.239, 7.851, 23.512], [-4.908, 10.504, 23.513], [0.403, 5.172, 23.489], [-3.845, 4.092, 24.158], [-6.487, 6.743, 24.126], [-1.171, 1.398, 24.05], [-3.734, 6.816, 25.125], [-6.408, 9.452, 25.102], [-1.124, 4.154, 25.122], [-0.885, 6.586, 25.793], [-3.504, 9.249, 25.78], [1.809, 3.9, 25.722]]}, "structure_relaxed_in_r2scan": {"lattice_angstrom": [[4.01, 4.01, 0.0], [-8.019, 8.019, 0.0], [-1.041, 4.326, 40.586]], "species": ["Pt", "Pt", "Pt", "Si", "Si", "Si", "Si", "Si", "Si", "Pt", "Pt", "Pt", "Pt", "Pt", "Pt", "Ga", "Ga", "Ga", "Ga", "Ga", "As", "As", "As", "As", "Ga", "Ga", "Ga", "Ga", "As", "As", "As", "As", "Ga", "Ga", "Ga", "Ga", "As", "As", "As", "As", "Ga", "Ga", "Ga", "Ga", "As", "As", "As", "As", "Ga", "Ga", "Ga", "Ga", "As", "As", "As", "As", "Ga", "Ga", "Ga", "Ga", "As", "As", "As", "As", "Ga", "Ga", "Ga", "Ga", "As", "As", "As", "As", "Ga", "Ga", "Ga", "Ga", "As", "As", "As", "As", "Ga", "Ga", "Ga", "Ga", "Ga", "Pt", "Pt", "Pt", "Pt", "Pt", "Pt", "Si", "Si", "Si", "Si", "Si", "Si", "Pt", "Pt", "Pt", "Pt", "Pt", "Pt", "Si", "Si", "Si", "Si", "Si", "Si", "Pt", "Pt", "Pt", "Pt", "Pt", "Pt", "Si", "Si", "Si", "Si", "Si", "Si", "Pt", "Pt", "Pt", "Pt", "Pt", "Pt", "Si", "Si", "Si", "Si", "Si", "Si", "Pt", "Pt", "Pt"], "cartesian_positions_angstrom": [[-3.425, 9.851, -14.343], [-0.731, 7.2, -14.252], [1.873, 4.592, -14.186], [-3.175, 6.987, -13.649], [-0.534, 4.395, -13.557], [-5.918, 9.642, -13.565], [-6.14, 6.894, -12.58], [-0.684, 1.54, -12.469], [-3.407, 4.265, -12.53], [-4.712, 11.1, -12.13], [-2.004, 8.46, -12.072], [0.501, 5.827, -11.804], [-3.963, 6.336, -11.486], [-1.271, 3.601, -11.384], [-6.635, 8.902, -11.342], [-4.137, 8.937, -10.924], [1.256, 3.423, -10.738], [-1.681, 6.245, -10.351], [-5.46, 5.824, -9.617], [1.607, 6.132, -9.556], [-6.124, 8.029, -8.746], [-1.98, 4.258, -8.519], [1.943, 4.028, -8.442], [-1.915, 7.83, -8.397], [-4.1, 8.036, -7.212], [-7.971, 8.022, -7.135], [-0.041, 4.002, -7.044], [-3.98, 4.019, -6.989], [-0.008, 1.982, -5.666], [0.019, 6.002, -5.626], [-4.021, 6.071, -5.674], [-4.011, 10.015, -5.714], [-6.015, 6.015, -4.253], [2.005, 2.005, -4.253], [2.005, 6.015, -4.253], [-2.005, 6.015, -4.253], [-6.015, 8.019, -2.835], [2.005, 4.01, -2.835], [-2.005, 4.01, -2.835], [-2.005, 8.019, -2.835], [-4.01, 4.01, -1.418], [-4.01, 8.019, -1.418], [4.01, 4.01, -1.418], [0.0, 4.01, -1.418], [-4.01, 6.015, 0.0], [-4.01, 10.024, 0.0], [0.0, 2.005, 0.0], [0.0, 6.015, 0.0], [2.005, 6.015, 1.418], [-2.005, 6.015, 1.418], [-6.015, 6.015, 1.418], [2.005, 2.005, 1.418], [-2.005, 4.01, 2.835], [-2.005, 8.019, 2.835], [-6.015, 8.019, 2.835], [2.005, 4.01, 2.835], [4.01, 4.01, 4.253], [0.0, 4.01, 4.253], [0.0, 8.019, 4.253], [-4.01, 8.019, 4.253], [-0.021, 2.01, 5.664], [0.002, 6.018, 5.686], [-3.98, 6.007, 5.662], [-4.025, 10.026, 5.674], [-1.985, 10.001, 7.04], [1.966, 2.017, 7.084], [-2.002, 2.029, 7.115], [-1.996, 6.004, 7.124], [-6.006, 7.987, 8.431], [-1.985, 8.035, 8.503], [1.944, 4.028, 8.515], [-1.997, 4.015, 8.586], [-4.011, 11.992, 9.812], [-4.019, 8.073, 9.868], [-0.018, 7.978, 9.99], [-0.007, 4.101, 10.07], [0.193, 1.903, 11.229], [-4.04, 6.093, 11.277], [-4.27, 10.006, 11.356], [-0.005, 6.129, 11.603], [-6.144, 6.423, 12.393], [2.206, 5.477, 12.472], [-6.257, 9.702, 13.196], [-3.438, 6.773, 13.574], [-0.914, 4.168, 13.752], [-0.904, 6.667, 14.185], [-3.613, 9.304, 14.227], [1.68, 3.965, 14.332], [-5.83, 7.52, 14.651], [-0.464, 2.029, 14.904], [-3.081, 4.724, 14.968], [-4.272, 11.437, 15.382], [-1.55, 8.73, 15.316], [1.109, 6.152, 15.415], [-4.405, 8.565, 16.404], [-1.636, 5.939, 16.406], [1.024, 3.186, 16.494], [-4.589, 6.156, 17.03], [-7.218, 8.772, 17.095], [-1.837, 3.434, 17.184], [-2.281, 7.875, 17.638], [-4.936, 10.492, 17.724], [0.381, 5.196, 17.68], [-3.846, 4.088, 18.32], [-6.508, 6.726, 18.327], [-1.14, 1.378, 18.364], [-3.757, 6.824, 19.294], [-6.431, 9.478, 19.345], [-1.05, 4.154, 19.386], [-0.874, 6.613, 19.945], [-3.529, 9.248, 19.951], [1.779, 3.929, 19.944], [-3.152, 4.885, 20.587], [-5.816, 7.531, 20.593], [-0.469, 2.194, 20.64], [-1.59, 8.656, 21.22], [-4.27, 11.313, 21.187], [1.067, 5.995, 21.212], [-1.672, 5.923, 22.218], [-4.32, 8.59, 22.219], [1.019, 3.244, 22.234], [-4.541, 6.138, 22.824], [-7.22, 8.779, 22.807], [-1.908, 3.47, 22.844], [-2.254, 7.865, 23.491], [-4.953, 10.549, 23.482], [0.384, 5.195, 23.473], [-3.842, 4.077, 24.14], [-6.487, 6.732, 24.088], [-1.167, 1.358, 24.041], [-3.739, 6.82, 25.101], [-6.408, 9.463, 25.073], [-1.104, 4.164, 25.112], [-0.874, 6.596, 25.794], [-3.502, 9.258, 25.711], [1.801, 3.932, 25.739]]}}, {"contact_face": "(001)", "contact_strains_percent": [1.0, -5.8], "area_angstrom2": 96.5, "formula": "As42Ga50Pt50Si40", "electron_barrier_eV": 0.78, "hole_barrier_eV": 0.45, "interface_energy_J_per_m2": 0.65, "k_mesh": [6, 2, 1], "largest_force_eV_per_angstrom": 0.065, "relaxation_settled": true, "thickest_mixed_layer_angstrom": 0.0, "contact_atoms": 90, "contact_atoms_over_3.6_angstrom_from_the_semiconductors": 58, "structure_from_the_learned_potential": {"lattice_angstrom": [[4.01, 4.01, 0.0], [-12.029, 12.029, 0.0], [-2.383, -1.634, 35.911]], "species": ["Pt", "Pt", "Pt", "Pt", "Pt", "Si", "Si", "Si", "Si", "Si", "Si", "Si", "Si", "Si", "Si", "Pt", "Pt", "Pt", "Pt", "Pt", "Pt", "Pt", "Pt", "Pt", "Pt", "Ga", "Ga", "Ga", "Ga", "Ga", "Ga", "Ga", "As", "As", "As", "As", "As", "As", "Ga", "Ga", "Ga", "Ga", "Ga", "Ga", "As", "As", "As", "As", "As", "As", "Ga", "Ga", "Ga", "Ga", "Ga", "Ga", "As", "As", "As", "As", "As", "As", "Ga", "Ga", "Ga", "Ga", "Ga", "Ga", "As", "As", "As", "As", "As", "As", "Ga", "Ga", "Ga", "Ga", "Ga", "Ga", "As", "As", "As", "As", "As", "As", "Ga", "Ga", "Ga", "Ga", "Ga", "Ga", "As", "As", "As", "As", "As", "As", "Ga", "Ga", "Ga", "Ga", "Ga", "Ga", "As", "As", "As", "As", "As", "As", "Ga", "Ga", "Ga", "Ga", "Ga", "Ga", "Ga", "Pt", "Pt", "Pt", "Pt", "Pt", "Pt", "Pt", "Pt", "Pt", "Pt", "Si", "Si", "Si", "Si", "Si", "Si", "Si", "Si", "Si", "Si", "Pt", "Pt", "Pt", "Pt", "Pt", "Pt", "Pt", "Pt", "Pt", "Pt", "Si", "Si", "Si", "Si", "Si", "Si", "Si", "Si", "Si", "Si", "Pt", "Pt", "Pt", "Pt", "Pt", "Pt", "Pt", "Pt", "Pt", "Pt", "Si", "Si", "Si", "Si", "Si", "Si", "Si", "Si", "Si", "Si", "Pt", "Pt", "Pt", "Pt", "Pt"], "cartesian_positions_angstrom": [[-7.639, 9.944, -14.625], [-2.932, 5.16, -14.635], [-10.068, 12.412, -14.589], [-5.224, 7.59, -14.55], [-0.414, 2.757, -14.501], [-6.239, 13.862, -13.819], [1.051, 6.742, -13.756], [-3.711, 11.422, -13.772], [3.488, 4.34, -13.696], [-1.438, 9.069, -13.685], [-1.705, 6.432, -12.948], [-6.404, 11.22, -12.779], [0.737, 4.111, -12.654], [-9.526, 13.197, -12.416], [-4.423, 8.223, -12.372], [-8.85, 10.926, -12.225], [-1.701, 4.023, -12.192], [-6.705, 8.913, -12.058], [-3.881, 5.979, -11.98], [0.284, 1.87, -11.715], [-7.215, 13.232, -11.746], [2.807, 3.361, -11.625], [0.174, 6.16, -11.588], [-4.3, 10.503, -11.617], [-2.183, 8.341, -11.501], [-10.857, 11.49, -10.704], [-4.886, 12.873, -10.708], [-5.991, 6.64, -10.522], [-1.762, 2.129, -10.142], [-1.932, 5.762, -10.04], [-5.751, 9.85, -9.699], [1.621, 2.181, -9.596], [-2.012, 7.94, -8.793], [-5.985, 12.026, -8.597], [1.979, 4.24, -8.449], [-1.962, 3.925, -8.455], [-10.105, 12.105, -8.447], [-5.959, 7.856, -8.401], [-0.06, 8.01, -7.223], [-3.881, 7.93, -7.15], [-8.001, 12.068, -7.131], [-4.028, 11.956, -7.077], [3.962, 4.049, -7.026], [-0.027, 4.094, -6.998], [-8.011, 10.02, -5.721], [-8.028, 14.042, -5.669], [-3.998, 5.964, -5.7], [-4.0, 9.948, -5.686], [0.001, 2.045, -5.638], [-0.017, 6.094, -5.653], [-6.015, 6.015, -4.253], [-6.015, 10.024, -4.253], [-2.005, 2.005, -4.253], [-2.005, 6.015, -4.253], [-10.024, 10.024, -4.253], [-10.024, 14.034, -4.253], [-6.015, 8.019, -2.835], [-6.015, 12.029, -2.835], [-2.005, 4.01, -2.835], [-2.005, 8.019, -2.835], [-10.024, 12.029, -2.835], [2.005, 4.01, -2.835], [-4.01, 4.01, -1.418], [-4.01, 8.019, -1.418], [0.0, 0.0, -1.418], [0.0, 4.01, -1.418], [-8.019, 8.019, -1.418], [-8.019, 12.029, -1.418], [-4.01, 6.015, 0.0], [-4.01, 10.024, 0.0], [0.0, 2.005, 0.0], [0.0, 6.015, 0.0], [-8.019, 10.024, 0.0], [-8.019, 14.034, 0.0], [-2.005, 2.005, 1.418], [-2.005, 6.015, 1.418], [-10.024, 10.024, 1.418], [2.005, 2.005, 1.418], [-6.015, 6.015, 1.418], [-6.015, 10.024, 1.418], [-2.005, 4.01, 2.835], [-2.005, 8.019, 2.835], [-10.024, 12.029, 2.835], [2.005, 4.01, 2.835], [-6.015, 8.019, 2.835], [-6.015, 12.029, 2.835], [0.0, 0.0, 4.253], [0.0, 4.01, 4.253], [-8.019, 8.019, 4.253], [-8.019, 12.029, 4.253], [-4.01, 4.01, 4.253], [-4.01, 8.019, 4.253], [-0.05, 2.015, 5.7], [0.08, 5.997, 5.652], [-8.022, 10.032, 5.721], [-8.094, 14.043, 5.685], [-3.968, 6.014, 5.637], [-3.999, 10.015, 5.67], [-1.92, 5.989, 6.998], [-1.963, 9.975, 7.028], [-6.087, 14.018, 7.075], [-5.975, 10.046, 7.13], [1.916, 2.135, 7.148], [1.997, 5.95, 7.222], [-10.188, 12.085, 8.399], [-5.937, 7.938, 8.444], [-2.084, 4.048, 8.448], [-1.768, 7.991, 8.452], [-6.018, 12.063, 8.597], [1.937, 4.001, 8.796], [-3.832, 7.626, 9.593], [-8.195, 12.292, 9.7], [-0.248, 4.097, 10.03], [-3.872, 4.242, 10.14], [-11.389, 12.045, 10.528], [-6.545, 7.183, 10.702], [-9.177, 9.134, 10.711], [2.337, 3.823, 11.511], [-7.536, 13.735, 11.622], [-2.646, 8.815, 11.623], [0.148, 6.181, 11.589], [-4.798, 10.817, 11.753], [-4.14, 6.29, 11.706], [-0.03, 2.126, 11.969], [-9.121, 11.327, 12.056], [-1.985, 4.304, 12.188], [-7.108, 9.187, 12.22], [-9.818, 13.608, 12.376], [-4.834, 8.507, 12.422], [-1.898, 6.741, 12.658], [-6.812, 11.63, 12.782], [0.431, 4.3, 12.948], [3.07, 4.572, 13.69], [-1.669, 9.491, 13.697], [-6.607, 14.319, 13.774], [0.737, 7.055, 13.757], [-4.171, 11.797, 13.823], [-3.251, 5.594, 14.498], [-10.44, 12.804, 14.554], [-5.624, 7.96, 14.59], [-0.843, 3.073, 14.633], [-8.09, 10.396, 14.626], [-6.062, 12.389, 15.206], [-8.432, 14.837, 15.321], [1.18, 5.1, 15.235], [-1.193, 7.531, 15.165], [-3.566, 9.969, 15.266], [-8.533, 12.356, 15.957], [1.147, 2.656, 15.991], [-1.325, 5.07, 15.94], [-3.683, 7.515, 15.907], [-6.082, 9.909, 15.93], [-8.777, 9.645, 16.851], [-11.176, 12.051, 16.913], [-1.572, 2.411, 16.886], [-3.956, 4.802, 16.796], [-6.369, 7.235, 16.876], [-7.237, 13.546, 17.647], [2.345, 3.96, 17.701], [-0.039, 6.295, 17.628], [-2.419, 8.725, 17.619], [-4.854, 11.163, 17.625], [-9.248, 11.55, 18.293], [0.342, 1.956, 18.295], [-2.089, 4.334, 18.283], [-4.423, 6.718, 18.213], [-6.866, 9.164, 18.269], [-6.758, 11.631, 19.063], [-9.167, 14.042, 19.036], [0.429, 4.424, 19.114], [-1.963, 6.806, 19.023], [-4.352, 9.231, 19.001], [-6.493, 14.33, 19.983], [3.141, 4.7, 20.007], [0.694, 7.058, 19.969], [-1.717, 9.526, 19.919], [-4.048, 11.874, 19.961], [-8.025, 10.337, 20.71], [-10.445, 12.84, 20.65], [-0.855, 3.18, 20.746], [-3.285, 5.551, 20.678], [-5.577, 7.966, 20.592]]}, "structure_relaxed_in_r2scan": {"lattice_angstrom": [[4.01, 4.01, 0.0], [-12.029, 12.029, 0.0], [-2.403, -1.547, 35.928]], "species": ["Pt", "Pt", "Pt", "Pt", "Pt", "Si", "Si", "Si", "Si", "Si", "Si", "Si", "Si", "Si", "Si", "Pt", "Pt", "Pt", "Pt", "Pt", "Pt", "Pt", "Pt", "Pt", "Pt", "Ga", "Ga", "Ga", "Ga", "Ga", "Ga", "Ga", "As", "As", "As", "As", "As", "As", "Ga", "Ga", "Ga", "Ga", "Ga", "Ga", "As", "As", "As", "As", "As", "As", "Ga", "Ga", "Ga", "Ga", "Ga", "Ga", "As", "As", "As", "As", "As", "As", "Ga", "Ga", "Ga", "Ga", "Ga", "Ga", "As", "As", "As", "As", "As", "As", "Ga", "Ga", "Ga", "Ga", "Ga", "Ga", "As", "As", "As", "As", "As", "As", "Ga", "Ga", "Ga", "Ga", "Ga", "Ga", "As", "As", "As", "As", "As", "As", "Ga", "Ga", "Ga", "Ga", "Ga", "Ga", "As", "As", "As", "As", "As", "As", "Ga", "Ga", "Ga", "Ga", "Ga", "Ga", "Ga", "Pt", "Pt", "Pt", "Pt", "Pt", "Pt", "Pt", "Pt", "Pt", "Pt", "Si", "Si", "Si", "Si", "Si", "Si", "Si", "Si", "Si", "Si", "Pt", "Pt", "Pt", "Pt", "Pt", "Pt", "Pt", "Pt", "Pt", "Pt", "Si", "Si", "Si", "Si", "Si", "Si", "Si", "Si", "Si", "Si", "Pt", "Pt", "Pt", "Pt", "Pt", "Pt", "Pt", "Pt", "Pt", "Pt", "Si", "Si", "Si", "Si", "Si", "Si", "Si", "Si", "Si", "Si", "Pt", "Pt", "Pt", "Pt", "Pt"], "cartesian_positions_angstrom": [[-7.668, 9.877, -14.645], [-2.931, 5.008, -14.613], [-10.079, 12.353, -14.626], [-5.283, 7.56, -14.535], [-0.443, 2.647, -14.553], [-6.22, 13.854, -13.91], [1.031, 6.595, -13.833], [-3.747, 11.379, -13.812], [3.488, 4.265, -13.763], [-1.42, 8.954, -13.746], [-1.748, 6.26, -12.928], [-6.409, 11.175, -12.868], [0.709, 3.983, -12.766], [-9.638, 13.141, -12.425], [-4.476, 8.227, -12.345], [-8.922, 10.91, -12.233], [-1.742, 3.886, -12.241], [-6.738, 8.918, -12.064], [-4.041, 5.962, -12.096], [0.211, 1.798, -11.672], [-7.233, 13.187, -11.882], [2.773, 3.293, -11.705], [0.196, 5.993, -11.664], [-4.313, 10.505, -11.652], [-2.213, 8.175, -11.615], [-10.938, 11.447, -10.69], [-4.917, 12.855, -10.727], [-6.015, 6.416, -10.418], [-1.869, 2.239, -10.078], [-1.333, 5.994, -9.723], [-5.758, 9.842, -9.734], [1.624, 2.234, -9.615], [-1.974, 8.127, -8.686], [-5.984, 12.02, -8.602], [1.962, 4.294, -8.426], [-1.951, 4.044, -8.421], [-10.111, 12.142, -8.478], [-5.953, 7.858, -8.421], [-0.018, 8.079, -7.154], [-3.889, 7.961, -7.124], [-8.012, 12.065, -7.142], [-4.018, 11.974, -7.085], [3.961, 4.054, -7.042], [-0.014, 4.084, -6.969], [-8.011, 10.027, -5.718], [-8.028, 14.041, -5.676], [-3.996, 6.012, -5.657], [-4.007, 9.974, -5.676], [0.004, 2.036, -5.626], [-0.01, 6.107, -5.641], [-6.015, 6.015, -4.253], [-6.015, 10.024, -4.253], [-2.005, 2.005, -4.253], [-2.005, 6.015, -4.253], [-10.024, 10.024, -4.253], [-10.024, 14.034, -4.253], [-6.015, 8.019, -2.835], [-6.015, 12.029, -2.835], [-2.005, 4.01, -2.835], [-2.005, 8.019, -2.835], [-10.024, 12.029, -2.835], [2.005, 4.01, -2.835], [-4.01, 4.01, -1.418], [-4.01, 8.019, -1.418], [0.0, 0.0, -1.418], [0.0, 4.01, -1.418], [-8.019, 8.019, -1.418], [-8.019, 12.029, -1.418], [-4.01, 6.015, 0.0], [-4.01, 10.024, 0.0], [0.0, 2.005, 0.0], [0.0, 6.015, 0.0], [-8.019, 10.024, 0.0], [-8.019, 14.034, 0.0], [-2.005, 2.005, 1.418], [-2.005, 6.015, 1.418], [-10.024, 10.024, 1.418], [2.005, 2.005, 1.418], [-6.015, 6.015, 1.418], [-6.015, 10.024, 1.418], [-2.005, 4.01, 2.835], [-2.005, 8.019, 2.835], [-10.024, 12.029, 2.835], [2.005, 4.01, 2.835], [-6.015, 8.019, 2.835], [-6.015, 12.029, 2.835], [0.0, 0.0, 4.253], [0.0, 4.01, 4.253], [-8.019, 8.019, 4.253], [-8.019, 12.029, 4.253], [-4.01, 4.01, 4.253], [-4.01, 8.019, 4.253], [0.002, 2.018, 5.658], [0.099, 6.004, 5.64], [-8.01, 10.032, 5.717], [-8.065, 14.037, 5.676], [-3.974, 6.019, 5.623], [-3.997, 10.016, 5.675], [-1.924, 6.0, 6.962], [-1.954, 9.974, 7.038], [-6.062, 14.024, 7.083], [-5.971, 10.03, 7.141], [1.952, 2.129, 7.126], [2.071, 5.99, 7.156], [-10.167, 12.09, 8.417], [-5.887, 7.931, 8.474], [-1.969, 4.063, 8.412], [-1.709, 7.974, 8.419], [-6.006, 12.058, 8.6], [2.117, 4.038, 8.692], [-3.762, 7.63, 9.609], [-8.181, 12.277, 9.733], [-0.024, 4.667, 9.723], [-3.765, 4.138, 10.075], [-11.581, 12.022, 10.427], [-6.562, 7.1, 10.685], [-9.159, 9.11, 10.721], [2.202, 3.8, 11.604], [-7.5, 13.723, 11.649], [-2.68, 8.78, 11.695], [0.028, 6.202, 11.657], [-4.816, 10.805, 11.875], [-4.177, 6.218, 11.669], [-0.012, 1.974, 12.087], [-9.086, 11.3, 12.059], [-2.079, 4.265, 12.231], [-7.092, 9.116, 12.226], [-9.779, 13.565, 12.337], [-4.861, 8.401, 12.416], [-1.985, 6.716, 12.751], [-6.826, 11.63, 12.863], [0.295, 4.265, 12.928], [2.99, 4.586, 13.736], [-1.699, 9.491, 13.752], [-6.612, 14.286, 13.807], [0.635, 7.035, 13.825], [-4.138, 11.813, 13.903], [-3.312, 5.566, 14.542], [-10.43, 12.754, 14.529], [-5.638, 7.958, 14.619], [-0.955, 3.077, 14.608], [-8.114, 10.37, 14.637], [-6.057, 12.346, 15.246], [-8.478, 14.848, 15.288], [1.116, 5.077, 15.266], [-1.271, 7.546, 15.264], [-3.576, 9.969, 15.306], [-8.563, 12.336, 15.958], [1.076, 2.63, 15.923], [-1.371, 5.068, 15.95], [-3.722, 7.493, 15.96], [-6.128, 9.878, 15.967], [-8.808, 9.639, 16.883], [-11.213, 12.025, 16.885], [-1.618, 2.413, 16.879], [-4.018, 4.807, 16.834], [-6.389, 7.241, 16.923], [-7.265, 13.542, 17.612], [2.298, 3.952, 17.673], [-0.074, 6.268, 17.655], [-2.471, 8.73, 17.693], [-4.881, 11.15, 17.636], [-9.291, 11.552, 18.284], [0.318, 1.935, 18.226], [-2.148, 4.333, 18.264], [-4.461, 6.701, 18.246], [-6.901, 9.169, 18.307], [-6.792, 11.637, 19.037], [-9.188, 14.056, 18.998], [0.405, 4.398, 19.084], [-1.99, 6.798, 19.043], [-4.406, 9.232, 19.035], [-6.555, 14.321, 19.952], [3.092, 4.698, 19.957], [0.663, 7.049, 19.969], [-1.772, 9.495, 19.996], [-4.096, 11.885, 19.962], [-8.092, 10.382, 20.677], [-10.468, 12.862, 20.614], [-0.865, 3.139, 20.655], [-3.332, 5.525, 20.658], [-5.593, 7.961, 20.631]]}}, {"contact_face": "(001)", "contact_strains_percent": [-0.7, -4.2], "area_angstrom2": 96.5, "formula": "As48Ga54Pt61Si50", "electron_barrier_eV": 0.57, "hole_barrier_eV": 0.66, "interface_energy_J_per_m2": 0.7, "rough_electron_barriers_at_the_semiconductors_upper_and_lower_faces_from_the_field_in_its_middle_eV": [0.7, 0.44], "depth_of_the_deepest_atom_whose_bonding_differs_from_the_bulks_angstrom": 4.3, "k_mesh": [4, 4, 1], "largest_force_eV_per_angstrom": 0.059, "relaxation_settled": true, "thickest_mixed_layer_angstrom": 1.2, "contact_atoms": 111, "contact_atoms_over_3.6_angstrom_from_the_semiconductors": 75, "structure_from_the_learned_potential": {"lattice_angstrom": [[4.01, 8.019, 0.0], [-8.019, 8.019, 0.0], [-1.016, 1.41, 41.459]], "species": ["Pt", "Pt", "Pt", "Pt", "Pt", "Si", "Si", "Si", "Si", "Si", "Si", "Si", "Si", "Si", "Pt", "Pt", "Pt", "Pt", "Pt", "Pt", "Pt", "Pt", "Pt", "Pt", "Si", "Ga", "Ga", "Ga", "Ga", "Ga", "Ga", "Pt", "As", "As", "As", "As", "As", "As", "Ga", "Ga", "Ga", "Ga", "Ga", "Ga", "As", "As", "As", "As", "As", "As", "Ga", "Ga", "Ga", "Ga", "Ga", "Ga", "As", "As", "As", "As", "As", "As", "Ga", "Ga", "Ga", "Ga", "Ga", "Ga", "As", "As", "As", "As", "As", "As", "Ga", "Ga", "Ga", "Ga", "Ga", "Ga", "As", "As", "As", "As", "As", "As", "Ga", "Ga", "Ga", "Ga", "Ga", "Ga", "As", "As", "As", "As", "As", "As", "Ga", "Ga", "Ga", "Ga", "Ga", "Ga", "As", "As", "As", "As", "As", "As", "Ga", "Ga", "Ga", "Ga", "Ga", "Ga", "As", "As", "As", "As", "As", "As", "Ga", "Ga", "Ga", "Ga", "Ga", "Ga", "Pt", "Pt", "Pt", "Pt", "Pt", "Pt", "Pt", "Pt", "Pt", "Pt", "Si", "Si", "Si", "Si", "Si", "Si", "Si", "Si", "Si", "Si", "Pt", "Pt", "Pt", "Pt", "Pt", "Pt", "Pt", "Pt", "Pt", "Pt", "Si", "Si", "Si", "Si", "Si", "Si", "Si", "Si", "Si", "Si", "Pt", "Pt", "Pt", "Pt", "Pt", "Pt", "Pt", "Pt", "Pt", "Pt", "Si", "Si", "Si", "Si", "Si", "Si", "Si", "Si", "Si", "Si", "Pt", "Pt", "Pt", "Pt", "Pt", "Pt", "Pt", "Pt", "Pt", "Pt", "Si", "Si", "Si", "Si", "Si", "Si", "Si", "Si", "Si", "Si", "Pt", "Pt", "Pt", "Pt", "Pt"], "cartesian_positions_angstrom": [[-7.777, 8.064, -14.569], [-4.488, 9.752, -14.56], [1.063, 6.494, -14.512], [-1.362, 11.26, -14.475], [-2.154, 4.878, -14.457], [1.112, 2.442, -13.704], [-1.261, 7.197, -13.642], [1.958, 8.787, -13.638], [-3.667, 12.086, -13.67], [-4.546, 5.711, -13.575], [1.804, 4.995, -12.777], [-3.803, 8.255, -12.742], [-1.43, 3.362, -12.567], [-0.67, 9.871, -12.564], [-6.122, 8.742, -12.356], [-3.741, 4.069, -12.077], [-0.503, 5.627, -12.027], [2.697, 7.181, -12.04], [-3.026, 10.44, -11.946], [1.401, 9.561, -11.471], [-1.79, 8.027, -11.463], [0.767, 3.26, -11.476], [-4.229, 12.808, -11.487], [-4.696, 6.611, -11.271], [-3.098, 14.895, -11.251], [-1.812, 12.444, -10.673], [-2.429, 5.624, -10.362], [-5.204, 10.157, -10.331], [1.203, 6.018, -10.194], [-0.768, 2.264, -9.763], [-2.526, 9.828, -9.546], [3.825, 7.896, -9.378], [1.365, 8.233, -9.191], [-5.619, 7.945, -9.155], [1.981, 4.079, -8.75], [-2.103, 7.677, -8.577], [-1.972, 4.016, -8.499], [-1.976, 11.867, -8.344], [-0.102, 8.053, -7.165], [-4.094, 12.081, -7.142], [0.045, 4.105, -7.141], [-4.103, 7.936, -7.125], [-3.933, 3.923, -7.042], [3.996, 8.086, -7.028], [0.012, 2.081, -5.692], [0.038, 6.066, -5.698], [0.007, 9.97, -5.652], [-4.02, 5.971, -5.672], [-4.053, 10.014, -5.736], [-4.017, 14.064, -5.687], [-6.015, 6.015, -4.253], [-6.015, 10.024, -4.253], [2.005, 6.015, -4.253], [-2.005, 2.005, -4.253], [-2.005, 6.015, -4.253], [-2.005, 10.024, -4.253], [-6.015, 8.019, -2.835], [2.005, 4.01, -2.835], [2.005, 8.019, -2.835], [-2.005, 4.01, -2.835], [-2.005, 8.019, -2.835], [-2.005, 12.029, -2.835], [-4.01, 4.01, -1.418], [-4.01, 8.019, -1.418], [-4.01, 12.029, -1.418], [0.0, 0.0, -1.418], [0.0, 4.01, -1.418], [0.0, 8.019, -1.418], [-4.01, 6.015, 0.0], [-4.01, 10.024, 0.0], [-4.01, 14.034, 0.0], [0.0, 2.005, 0.0], [0.0, 6.015, 0.0], [0.0, 10.024, 0.0], [-2.005, 2.005, 1.418], [-2.005, 6.015, 1.418], [-2.005, 10.024, 1.418], [-6.015, 6.015, 1.418], [-6.015, 10.024, 1.418], [2.005, 6.015, 1.418], [-2.005, 4.01, 2.835], [-2.005, 8.019, 2.835], [-2.005, 12.029, 2.835], [-6.015, 8.019, 2.835], [2.005, 4.01, 2.835], [2.005, 8.019, 2.835], [0.0, 0.0, 4.253], [0.0, 4.01, 4.253], [0.0, 8.019, 4.253], [-4.01, 4.01, 4.253], [-4.01, 8.019, 4.253], [-4.01, 12.029, 4.253], [-0.011, 2.021, 5.692], [-0.021, 6.016, 5.681], [0.007, 10.014, 5.701], [-4.002, 6.005, 5.663], [-3.997, 10.014, 5.648], [-4.018, 14.045, 5.658], [-2.004, 14.008, 7.054], [-5.989, 10.09, 7.058], [1.997, 6.072, 7.074], [-2.024, 9.943, 7.096], [-2.027, 5.993, 7.121], [-2.002, 2.027, 7.157], [-5.931, 8.049, 8.391], [-2.103, 11.959, 8.451], [-5.958, 12.116, 8.497], [2.023, 8.02, 8.571], [-2.078, 4.039, 8.604], [-1.953, 7.952, 8.606], [-7.882, 7.972, 9.822], [0.049, 4.106, 9.861], [-0.192, 11.946, 9.926], [-4.005, 8.044, 9.94], [-3.998, 12.093, 10.048], [0.049, 8.016, 10.097], [0.044, 2.028, 11.075], [-4.81, 5.975, 11.166], [-4.429, 9.99, 11.384], [0.404, 5.961, 11.447], [-3.29, 14.196, 11.46], [-0.22, 10.028, 11.515], [-1.955, 2.289, 12.31], [-6.656, 9.644, 13.061], [-1.199, 6.071, 13.232], [2.041, 7.835, 13.312], [-4.327, 4.939, 13.323], [-3.35, 10.92, 13.333], [-3.482, 15.159, 13.971], [-0.936, 10.472, 14.017], [1.265, 5.568, 14.067], [-4.512, 8.71, 14.141], [-2.15, 3.892, 14.198], [-5.569, 11.212, 14.753], [-0.748, 1.557, 14.776], [-0.111, 7.898, 14.826], [-2.404, 12.728, 14.818], [-3.036, 6.48, 14.869], [-2.309, 8.746, 15.194], [0.091, 3.789, 15.239], [-4.669, 13.425, 15.241], [-5.45, 6.882, 15.298], [0.946, 10.058, 15.425], [-7.927, 7.949, 16.242], [-1.5, 11.168, 16.313], [0.85, 6.352, 16.305], [-4.822, 9.619, 16.328], [-2.376, 4.804, 16.434], [0.843, 2.298, 17.171], [-4.738, 5.506, 17.196], [-3.96, 11.916, 17.199], [1.662, 8.68, 17.246], [-1.54, 7.11, 17.288], [-0.293, 4.717, 17.695], [-2.732, 9.522, 17.595], [2.915, 6.315, 17.624], [0.471, 11.107, 17.782], [-5.947, 7.917, 17.679], [-1.179, 2.39, 18.51], [-3.596, 7.206, 18.501], [-5.994, 12.007, 18.479], [-0.378, 8.796, 18.537], [-2.786, 13.613, 18.497], [-1.08, 6.206, 19.493], [-3.487, 11.009, 19.444], [2.138, 7.781, 19.488], [-4.307, 4.624, 19.492], [-6.712, 9.422, 19.45], [-1.931, 3.914, 20.23], [-4.34, 8.728, 20.2], [1.282, 5.514, 20.208], [-1.142, 10.323, 20.233], [-3.526, 15.145, 20.217], [-3.153, 6.313, 20.86], [-5.557, 11.116, 20.816], [0.066, 7.909, 20.87], [-2.355, 12.722, 20.841], [-0.744, 1.492, 20.848], [0.117, 3.807, 21.585], [-2.296, 8.617, 21.584], [-4.695, 13.438, 21.571], [0.918, 10.229, 21.595], [-5.492, 7.02, 21.591], [-2.385, 4.774, 22.571], [-4.787, 9.6, 22.548], [0.83, 6.37, 22.567], [-1.569, 11.194, 22.565], [-7.979, 7.984, 22.57], [0.856, 2.269, 23.304], [-1.537, 7.086, 23.318], [-3.931, 11.895, 23.276], [1.668, 8.69, 23.302], [-4.749, 5.478, 23.319], [-0.336, 4.678, 23.924], [-2.728, 9.492, 23.912], [2.894, 6.284, 23.906], [0.479, 11.103, 23.948], [-5.903, 7.91, 23.923], [-1.192, 2.373, 24.689], [-3.578, 7.168, 24.699], [-5.983, 11.984, 24.634], [-0.376, 8.804, 24.673], [-2.783, 13.608, 24.672], [-1.12, 6.197, 25.651], [-3.474, 11.021, 25.614], [2.155, 7.784, 25.648], [-4.321, 4.598, 25.675], [-6.712, 9.385, 25.681], [-1.946, 3.9, 26.469], [-4.313, 8.723, 26.429], [1.272, 5.516, 26.349], [-1.126, 10.309, 26.455], [-3.479, 15.092, 26.403]]}, "structure_relaxed_in_r2scan": {"lattice_angstrom": [[4.01, 8.019, 0.0], [-8.019, 8.019, 0.0], [-1.034, 1.484, 41.347]], "species": ["Pt", "Pt", "Pt", "Pt", "Pt", "Si", "Si", "Si", "Si", "Si", "Si", "Si", "Si", "Si", "Pt", "Pt", "Pt", "Pt", "Pt", "Pt", "Pt", "Pt", "Pt", "Pt", "Si", "Ga", "Ga", "Ga", "Ga", "Ga", "Ga", "Pt", "As", "As", "As", "As", "As", "As", "Ga", "Ga", "Ga", "Ga", "Ga", "Ga", "As", "As", "As", "As", "As", "As", "Ga", "Ga", "Ga", "Ga", "Ga", "Ga", "As", "As", "As", "As", "As", "As", "Ga", "Ga", "Ga", "Ga", "Ga", "Ga", "As", "As", "As", "As", "As", "As", "Ga", "Ga", "Ga", "Ga", "Ga", "Ga", "As", "As", "As", "As", "As", "As", "Ga", "Ga", "Ga", "Ga", "Ga", "Ga", "As", "As", "As", "As", "As", "As", "Ga", "Ga", "Ga", "Ga", "Ga", "Ga", "As", "As", "As", "As", "As", "As", "Ga", "Ga", "Ga", "Ga", "Ga", "Ga", "As", "As", "As", "As", "As", "As", "Ga", "Ga", "Ga", "Ga", "Ga", "Ga", "Pt", "Pt", "Pt", "Pt", "Pt", "Pt", "Pt", "Pt", "Pt", "Pt", "Si", "Si", "Si", "Si", "Si", "Si", "Si", "Si", "Si", "Si", "Pt", "Pt", "Pt", "Pt", "Pt", "Pt", "Pt", "Pt", "Pt", "Pt", "Si", "Si", "Si", "Si", "Si", "Si", "Si", "Si", "Si", "Si", "Pt", "Pt", "Pt", "Pt", "Pt", "Pt", "Pt", "Pt", "Pt", "Pt", "Si", "Si", "Si", "Si", "Si", "Si", "Si", "Si", "Si", "Si", "Pt", "Pt", "Pt", "Pt", "Pt", "Pt", "Pt", "Pt", "Pt", "Pt", "Si", "Si", "Si", "Si", "Si", "Si", "Si", "Si", "Si", "Si", "Pt", "Pt", "Pt", "Pt", "Pt"], "cartesian_positions_angstrom": [[-7.755, 8.022, -14.505], [-4.457, 9.716, -14.555], [1.072, 6.427, -14.47], [-1.355, 11.189, -14.378], [-2.161, 4.841, -14.388], [1.097, 2.447, -13.763], [-1.216, 7.235, -13.634], [1.913, 8.809, -13.669], [-3.691, 12.092, -13.679], [-4.533, 5.738, -13.566], [1.785, 4.922, -12.732], [-3.762, 8.229, -12.734], [-1.537, 3.417, -12.487], [-0.756, 10.003, -12.353], [-6.028, 8.86, -12.354], [-3.784, 4.136, -12.012], [-0.504, 5.661, -11.998], [2.598, 7.192, -12.066], [-3.122, 10.447, -11.9], [1.357, 9.554, -11.49], [-1.791, 8.044, -11.446], [0.63, 3.201, -11.546], [-4.155, 12.922, -11.554], [-4.748, 6.652, -11.272], [-3.162, 15.083, -11.396], [-1.866, 12.521, -10.61], [-2.432, 5.65, -10.308], [-5.357, 10.172, -10.27], [1.193, 6.043, -10.156], [-0.867, 2.273, -9.77], [-2.526, 9.8, -9.535], [3.749, 7.896, -9.413], [1.291, 8.253, -9.16], [-5.696, 7.931, -9.141], [2.006, 4.113, -8.709], [-2.133, 7.65, -8.526], [-1.967, 4.028, -8.453], [-1.972, 11.822, -8.319], [-0.108, 8.073, -7.13], [-4.089, 12.078, -7.126], [0.06, 4.101, -7.12], [-4.19, 7.939, -7.128], [-3.933, 3.932, -7.017], [4.005, 8.064, -7.048], [0.01, 2.068, -5.688], [0.037, 6.072, -5.685], [-0.002, 9.988, -5.622], [-4.018, 5.98, -5.66], [-4.048, 10.011, -5.725], [-4.009, 14.057, -5.673], [-6.015, 6.015, -4.253], [-6.015, 10.024, -4.253], [2.005, 6.015, -4.253], [-2.005, 2.005, -4.253], [-2.005, 6.015, -4.253], [-2.005, 10.024, -4.253], [-6.015, 8.019, -2.835], [2.005, 4.01, -2.835], [2.005, 8.019, -2.835], [-2.005, 4.01, -2.835], [-2.005, 8.019, -2.835], [-2.005, 12.029, -2.835], [-4.01, 4.01, -1.418], [-4.01, 8.019, -1.418], [-4.01, 12.029, -1.418], [0.0, 0.0, -1.418], [0.0, 4.01, -1.418], [0.0, 8.019, -1.418], [-4.01, 6.015, 0.0], [-4.01, 10.024, 0.0], [-4.01, 14.034, 0.0], [0.0, 2.005, 0.0], [0.0, 6.015, 0.0], [0.0, 10.024, 0.0], [-2.005, 2.005, 1.418], [-2.005, 6.015, 1.418], [-2.005, 10.024, 1.418], [-6.015, 6.015, 1.418], [-6.015, 10.024, 1.418], [2.005, 6.015, 1.418], [-2.005, 4.01, 2.835], [-2.005, 8.019, 2.835], [-2.005, 12.029, 2.835], [-6.015, 8.019, 2.835], [2.005, 4.01, 2.835], [2.005, 8.019, 2.835], [0.0, 0.0, 4.253], [0.0, 4.01, 4.253], [0.0, 8.019, 4.253], [-4.01, 4.01, 4.253], [-4.01, 8.019, 4.253], [-4.01, 12.029, 4.253], [-0.006, 2.019, 5.687], [-0.015, 6.011, 5.674], [0.008, 10.014, 5.699], [-4.0, 6.002, 5.658], [-3.993, 10.014, 5.644], [-4.016, 14.043, 5.655], [-2.001, 13.99, 7.052], [-5.982, 10.077, 7.056], [2.0, 6.07, 7.071], [-2.024, 9.924, 7.1], [-2.02, 5.974, 7.11], [-1.996, 2.012, 7.153], [-5.929, 8.026, 8.373], [-2.105, 11.946, 8.45], [-5.945, 12.106, 8.477], [2.022, 8.016, 8.567], [-2.062, 4.021, 8.588], [-1.956, 7.928, 8.585], [-7.877, 7.943, 9.811], [0.072, 4.105, 9.85], [-0.176, 11.921, 9.92], [-4.011, 8.006, 9.922], [-4.007, 12.076, 10.048], [0.032, 8.011, 10.086], [0.067, 2.01, 11.057], [-4.802, 5.947, 11.174], [-4.412, 9.954, 11.342], [0.382, 5.972, 11.418], [-3.283, 14.168, 11.448], [-0.211, 9.996, 11.525], [-1.945, 2.416, 12.254], [-6.595, 9.645, 13.026], [-1.202, 6.065, 13.212], [2.041, 7.817, 13.369], [-4.299, 4.898, 13.324], [-3.364, 10.882, 13.316], [-3.477, 15.158, 13.954], [-0.964, 10.427, 14.045], [1.257, 5.571, 14.161], [-4.506, 8.696, 14.234], [-2.098, 3.893, 14.197], [-5.541, 11.197, 14.751], [-0.739, 1.538, 14.738], [-0.098, 7.883, 14.8], [-2.409, 12.693, 14.795], [-3.034, 6.447, 14.888], [-2.306, 8.717, 15.237], [0.11, 3.759, 15.197], [-4.653, 13.416, 15.209], [-5.438, 6.801, 15.201], [0.96, 10.063, 15.371], [-7.919, 7.952, 16.241], [-1.506, 11.169, 16.331], [0.815, 6.369, 16.369], [-4.821, 9.63, 16.38], [-2.361, 4.755, 16.444], [0.819, 2.352, 17.108], [-4.756, 5.544, 17.163], [-4.002, 11.965, 17.158], [1.633, 8.712, 17.198], [-1.562, 7.174, 17.236], [-0.337, 4.767, 17.805], [-2.758, 9.584, 17.699], [2.9, 6.374, 17.692], [0.435, 11.141, 17.835], [-5.977, 7.963, 17.732], [-1.189, 2.393, 18.459], [-3.606, 7.205, 18.458], [-6.022, 12.021, 18.438], [-0.379, 8.803, 18.504], [-2.787, 13.62, 18.448], [-1.126, 6.277, 19.485], [-3.531, 11.083, 19.435], [2.102, 7.842, 19.471], [-4.335, 4.669, 19.48], [-6.75, 9.483, 19.424], [-1.946, 3.912, 20.167], [-4.362, 8.726, 20.122], [1.286, 5.526, 20.148], [-1.169, 10.326, 20.17], [-3.532, 15.159, 20.147], [-3.165, 6.317, 20.862], [-5.566, 11.119, 20.818], [0.051, 7.917, 20.866], [-2.365, 12.738, 20.833], [-0.757, 1.495, 20.84], [0.084, 3.868, 21.519], [-2.343, 8.667, 21.52], [-4.72, 13.507, 21.507], [0.879, 10.289, 21.534], [-5.524, 7.084, 21.543], [-2.373, 4.786, 22.528], [-4.781, 9.616, 22.505], [0.849, 6.398, 22.529], [-1.563, 11.206, 22.517], [-7.95, 8.01, 22.527], [0.825, 2.329, 23.202], [-1.581, 7.132, 23.221], [-3.956, 11.958, 23.166], [1.638, 8.747, 23.208], [-4.793, 5.536, 23.235], [-0.328, 4.755, 23.87], [-2.738, 9.551, 23.857], [2.911, 6.367, 23.864], [0.474, 11.175, 23.885], [-5.902, 7.988, 23.904], [-1.184, 2.37, 24.612], [-3.587, 7.173, 24.629], [-5.974, 12.002, 24.53], [-0.373, 8.786, 24.574], [-2.791, 13.613, 24.613], [-1.149, 6.244, 25.596], [-3.46, 11.093, 25.539], [2.14, 7.841, 25.602], [-4.348, 4.635, 25.647], [-6.719, 9.445, 25.644], [-1.953, 3.935, 26.261], [-4.276, 8.774, 26.29], [1.287, 5.545, 26.182], [-1.11, 10.318, 26.226], [-3.462, 15.138, 26.286]]}}], "notes_on_the_results": {"notes": ["the chemical potentials given are in the middle of the range that the two crystals allow; the search could add or remove atoms at those, as if from a reservoir, and the interface energy includes what that gained; had the two crystals been their only source, with pure elements left over, the same cells would give about 1.6 J/m², or less if those elements reacted in turn", "the calculated gap is 0.2 to 0.4 eV narrower than the measured one"]}, "run_times": ["structure search with the learned potential PET-MAD, 5 runs (117 to 213 atoms): 628 to 1,342 s each on 16 vCPUs (AMD EPYC).", "r²SCAN relaxation in our DFT code, 3 runs (117 to 182 atoms): 93 to 697 s each on 16 vCPUs (AMD EPYC, Intel Xeon).", "r²SCAN single point in our DFT code (117 atoms): 355 s on 16 vCPUs (AMD EPYC).", "r²SCAN single point in our DFT code (136 atoms): 225 s on 16 vCPUs (Intel Xeon).", "r²SCAN single point in our DFT code, 2 runs (182 to 213 atoms): 168 to 271 s each on 60 vCPUs (AMD EPYC).", "r²SCAN relaxation in our DFT code (213 atoms): 367 s on 60 vCPUs (AMD EPYC)."]}